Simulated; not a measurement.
{"formula": "C4H12N6O4S2", "space_group": "C2/c", "property": "effective masses", "method": {"name": "r²SCAN+rVV10 without spin–orbit coupling or phonons, as the bare bands' conductivity masses, averaged over each edge's carriers at 300 K", "program": "The DFT code and BoltzTraP2 26.3.1"}, "notes": ["A carrier's mass is the harmonic mean over directions.", "The distance to the next band is the least at one k-point, among the states within 0.1 eV of the edge.", "Values are capped at 50 mₑ. A heavier mass is only rough, and the interpolation's noise can make it far too light.", "Coordinates of k are in the reciprocal axes of the conventional cell.", "The remaining notes are on the crystal's structure and ground state.", "In a crystal of molecules, the gap in r²SCAN+rVV10 was typically 35 to 45% narrower than by G₀W₀ in our tests."], "structure": {"cell": {"a": 19.593, "b": 6.39, "c": 9.219, "beta": 113.18}, "sites": [["C", "8f", 0.0096, 0.2503, 0.1828], ["C", "8f", 0.0638, 0.2382, 0.9912], ["H", "8f", 0.0774, 0.2354, 0.7869], ["H", "8f", 0.1369, 0.3335, 0.5555], ["H", "8f", 0.1584, 0.1774, 0.9587], ["H", "8f", 0.2114, 0.2139, 0.6062], ["H", "8f", 0.2249, 0.4273, 0.81], ["H", "8f", 0.2247, 0.4913, 0.474], ["O", "8f", 0.1909, 0.3543, 0.6103], ["O", "8f", 0.2436, 0.0256, 0.0826], ["N", "8f", 0.0096, 0.2549, 0.5718], ["N", "8f", 0.0391, 0.2627, 0.4624], ["N", "8f", 0.1056, 0.2343, 0.9074], ["S", "8f", 0.1006, 0.2298, 0.1974]], "relaxed_in": "r²SCAN+rVV10", "starting_structure": "a measured one from the Crystallography Open Database"}, "values": {"electron_mass_mₑ": 5.1, "electron_masses_by_direction_mₑ": {"along c": 3.1, "along b": 3.8, "normal to the bc plane": "over 50"}, "electron_density_of_states_mass_mₑ": 5.8, "effective_density_of_conduction_states_at_300_K_per_cm3": 3.5e+20, "conduction_bottom_at": "zone-boundary point k = (0.5, 0.5, 0)", "distance_to_the_next_conduction_band_eV": 0.07, "hole_mass_mₑ": 4.1, "hole_masses_by_direction_mₑ": {"along b": 2.3, "along c": 3.5, "normal to the bc plane": "over 50"}, "hole_density_of_states_mass_mₑ": 5.0, "effective_density_of_valence_states_at_300_K_per_cm3": 2.8e+20, "valence_top_at": "Γ", "distance_to_the_next_valence_band_eV": 0.1}, "ground_state": {"method": "r²SCAN+rVV10", "program": "dft", "energy_above_hull_meV_per_atom": 149, "magnetic_order": "none"}, "notes_on_the_results": {"notes": ["Electrons, whose edge lies at the zone-boundary point k = (0.5, 0.5, 0): 3.13 mₑ along c, 3.83 along b and 150 normal to the bc plane, with a harmonic mean of 5.11. Their density-of-states mass, with all bands and valleys, is 5.76 mₑ. At the edge's own wavevector, the next band lies 0.24 eV higher. Among the states within 0.1 eV of the edge, that vertical distance falls to about 0.07 eV.", "Holes, whose edge lies at Γ: 2.31 mₑ along b, 3.46 along c and 300 normal to the bc plane, with a harmonic mean of 4.14. Their density-of-states mass, with all bands and valleys, is 5.00 mₑ. At the edge's own wavevector, the next band lies 0.41 eV lower. Among the states within 0.1 eV of the edge, that vertical distance falls to about 0.10 eV.", "The remaining notes are on the crystal's structure and ground state.", "Its volume ends 8% smaller than in the measured structure from which it began. The calculation leaves out thermal and zero-point expansion."], "on_the_method": {"known_error": "We have no test on crystals of molecules or on bands as narrow as its electrons' and holes', whose masses depend strongly on the functional, and whose real carriers often hop as small polarons."}}, "run_times": {"this_property": ["r²SCAN+rVV10 single point with band energies, 6 runs (56 atoms, 16 k-points): from 8 s (bands at 1 k-point) to 44 s (bands at 259 k-points) on 16 vCPUs, summing to 2.6 min.", "BoltzTraP2, band interpolation and Boltzmann transport (56 atoms, 4 bands, 456 irreducible k-points): 4 s on 4 vCPUs (Intel Xeon).", "Together these used 42 vCPU-minutes."]}}